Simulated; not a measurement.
{"formula": "W5Mo4", "space_group": "C2/m", "property": "orbital make-up of the electronic states", "method": {"name": "r²SCAN, with Löwdin's projections of the states", "program": "our DFT code", "known_error": "In our tests on 61 crystals, our DFT code and VASP agreed within 0.05 eV on a centre and 1 point on a share nine times in ten, but another choice of orbitals often changes a share by 10 to 60% of itself, and typically moves a centre by 0.1 eV, or by 0.3 for an early metal's d and 0.7 for a metal's p."}, "notes": ["Our DFT code projects the states on free atoms' orbitals, made orthogonal by Löwdin's method, and our own script averages over energy, so counts and shares are approximate.", "A shell's centre is the mean energy of the middle 80% of its filled states, over all its element's atoms, and its marks are the means around their 10% and 90% points. Its count includes its share of the bonds, so a formally empty shell has one too.", "Energies are from the Fermi level, and states are counted down to −17 eV. A shell may have gaps between its marks, so its centre is a mean and needn't be a level. Weight in a distant band can pull a mark far out, and the centre too.", "Densities of states are of both spins, and are converged to about 5%, except beside narrow peaks and in dips. Those at the Fermi level are averaged over about 0.1 eV, so beside a steep edge they take in its tail.", "The rest of the states lies in shells that aren't named, such as most elements' outer s, or in no orbital, as between the atoms. Most metals' empty p shells aren't projected on, so their neighbours' counts and shares take in part of that weight.", "These states are calculated without spin–orbit coupling, which would split W 5d."], "structure": {"cell": {"a": 10, "b": 3.159, "c": 9.485, "beta": 108.45}, "sites": [["W", "2a", 0, 0, 0], ["W", "4i", 0.3332, 0, 0.1114], ["W", "4i", 0.3334, 0, 0.4443], ["Mo", "4i", 0.0001, 0, 0.6665], ["Mo", "4i", 0.3335, 0, 0.7776]], "relaxed_in": "r²SCAN", "starting_structure": "a calculated one from the Alexandria database"}, "values": {"filled_shells": {"W 5d": {"electrons_per_atom": 4.9, "centre_eV": -3.17, "lower_mark_eV": -5.2, "upper_mark_eV": -1.3}, "Mo 4d": {"electrons_per_atom": 5.2, "centre_eV": -3.1, "lower_mark_eV": -5.2, "upper_mark_eV": -1.2}}, "states_at_the_fermi_level_per_eV_per_atom": 0.45, "mean_states_per_eV_per_atom_in_ranges_from_the_fermi_level": {"−1.5 to 0 eV": 0.48, "−0.3 to 0 eV": 0.41, "0 to 0.3 eV": 0.55, "0 to 1.5 eV": 0.77}, "shares_at_the_fermi_level_percent": {"W 5d": 44, "Mo 4d": 42, "the rest": 14}, "states_at_the_fermi_level_per_eV_per_atom_of_its_element": {"W 5d": 0.36, "Mo 4d": 0.43}}, "ground_state": {"method": "r²SCAN", "program": "our DFT code", "energy_above_hull_meV_per_atom": 5, "magnetic_order": "none"}, "notes_on_the_results": {"notes": ["Within 1.5 eV of the Fermi level the density of states, per eV and atom and averaged over about 0.1 eV, is highest (1.07) at the upper end of that range. Within 1.5 eV of the Fermi level it is lowest (0.40) at −0.35 eV."]}, "run_times": {"this_property": ["Our DFT code, r²SCAN single point with density of states (9 atoms, 12×12×12 k-mesh, 22×22×22 k-mesh for the density of states): 2.5 min on 16 vCPUs (AMD EPYC)."]}}